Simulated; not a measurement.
{"material": "amorphous Pr₁O₁.₂₉N₀.₁₄ on 4H-SiC", "family": "amorphous insulators on GaN and silicon carbide", "design": {"channel": "4H-SiC", "host": "Pr", "guest": null, "share": 0.2, "nitrogen": 0.1}, "what": "one periodic stack of partly crystallised Pr₁O₁.₂₉N₀.₁₄ and 4H-SiC(0001), with two interfaces", "formula": "Pr36C120H24N6O57Si120", "method": "Quenched from the melt with the learned potential PET-MAD, and partly relaxed in r²SCAN (our DFT code) with the channel's inner planes held. The barriers use this stack's line-up, HSE06 edges for the channel, and dielectric-dependent PBE0 edges for the vibrating glass. The channel is two mirrored halves, whose backs are capped with hydrogen and face each other across a gap.", "check_against_measurements": {"summary": "Barriers for holes were compared with 18 photoemission values from three groups, mostly of simple oxides on GaN. A change of insulator within one group's values was 0.63 eV off, against 1.03 eV for predicting no change, but among the metal oxides alone it was hardly better than predicting no change. Barriers for electrons failed the same check (1.6 eV off, no better than no change), and oxynitrides, the interface's own dipole and the other properties are unchecked.", "properties": {"barrier for holes": {"bar": "missed, with an error in a change of 0.63 eV, where 0.5 was allowed and predicting no change gives 1.03", "least_change_taken_as_resolved": "0.65 eV"}}, "failed": {"barrier for electrons": "an error in a change of 1.63 eV, against a bar of 0.50 and 1.60 for predicting no change"}}, "known_limit": "Against 12 measured cases on GaN and SiC, ten of this method's conduction edges were within about 0.8 eV, as often high as low. MgO's was about 3 eV too low, and that of an oxide of Al and Ti 1.5 eV too high. So a change in the barrier for electrons between insulators was no better than predicting none. Where our DFT code holds a lanthanide's 4f shell in the core, it uses pslibrary's PAW files with an added f projector. That projector was set by agreement with VASP, so a repeat in VASP isn't wholly independent.", "caveats": ["The learned potential treated Pr as La. DFT has Pr with its 4f shell in the core, so the edges leave out any 4f levels.", "By our own rule, a cell is partly crystallised if its cations' strongest Bragg peak is over half a perfect crystal's. Glassy ones have 0.15 to 0.4 of it, and some lie between.", "The hybrid's gaps of these glasses can miss those of real films by about 2 eV either way. Silica's is 9.9 eV against a measured 8.9 (Afanas'ev and Stesmans, 2000), and MgO's barriers on GaN are 2.3 eV for holes and 0.1 for electrons, against a measured 1.2 and 2.8 (Supardan and colleagues, 2019)."], "quench_ps": 13.8, "partly_crystallised": true, "strongest_bragg_peak_of_the_cations": 0.538, "barriers_ev": {"electrons": -1.003, "holes": 1.54}, "r2scan_gap_at_one_k_point_ev": 1.369, "largest_force_left_ev_angstrom": 0.117, "structure_from_learned_potential": {"lattice_angstrom": [[9.228, 5.328, 0.0], [-9.228, 5.328, 0.0], [0.0, 0.0, 47.016]], "sites_fractional": [["Si", 0.9965, 0.5016, 0.5832], ["Si", 0.1662, 0.8325, 0.582], ["Si", 0.0046, 0.003, 0.5773], ["Si", 0.1671, 0.3357, 0.5875], ["Si", 0.3314, 0.6675, 0.5849], ["Si", 0.3364, 0.1641, 0.5836], ["Si", 0.5049, 0.5052, 0.5871], ["Si", 0.6721, 0.8374, 0.5825], ["Si", 0.5044, 0.002, 0.5843], ["Si", 0.6681, 0.3349, 0.584], ["Si", 0.8366, 0.6754, 0.5828], ["Si", 0.8383, 0.1688, 0.5835], ["C", 0.1663, 0.6659, 0.5695], ["C", 0.3364, 0.9991, 0.5695], ["C", 0.1722, 0.1719, 0.5701], ["C", 0.335, 0.5016, 0.572], ["C", 0.5013, 0.834, 0.5706], ["C", 0.5012, 0.3353, 0.571], ["C", 0.6677, 0.6691, 0.5697], ["C", 0.8365, 0.0033, 0.5683], ["C", 0.67, 0.1685, 0.5703], ["C", 0.8318, 0.5037, 0.5697], ["C", 0.0028, 0.8357, 0.5678], ["C", 0.0022, 0.3359, 0.5704], ["Si", 0.1669, 0.666, 0.5296], ["Si", 0.3344, 0.0, 0.5296], ["Si", 0.1681, 0.1685, 0.5295], ["Si", 0.3335, 0.5001, 0.531], ["Si", 0.4995, 0.8329, 0.53], ["Si", 0.5003, 0.3342, 0.5304], ["Si", 0.6657, 0.6661, 0.5298], ["Si", 0.8336, 0.0006, 0.5285], ["Si", 0.6671, 0.1672, 0.5299], ["Si", 0.8325, 0.5003, 0.5297], ["Si", 0.0002, 0.8333, 0.5283], ["Si", 0.0009, 0.3341, 0.5302], ["C", 0.1667, 0.5, 0.516], ["C", 0.3333, 0.8333, 0.516], ["C", 0.1667, 1.0, 0.516], ["C", 0.3333, 0.3333, 0.516], ["C", 0.5, 0.6667, 0.516], ["C", 0.5, 0.1667, 0.516], ["C", 0.6667, 0.5, 0.516], ["C", 0.8333, 0.8333, 0.516], ["C", 0.6667, 1.0, 0.516], ["C", 0.8333, 0.3333, 0.516], ["C", 0.0, 0.6667, 0.516], ["C", 0.0, 0.1667, 0.516], ["Si", 0.1667, 0.5, 0.4758], ["Si", 0.3333, 0.8333, 0.4758], ["Si", 0.1667, 1.0, 0.4758], ["Si", 0.3333, 0.3333, 0.4758], ["Si", 0.5, 0.6667, 0.4758], ["Si", 0.5, 0.1667, 0.4758], ["Si", 0.6667, 0.5, 0.4758], ["Si", 0.8333, 0.8333, 0.4758], ["Si", 0.6667, 1.0, 0.4758], ["Si", 0.8333, 0.3333, 0.4758], ["Si", 0.0, 0.6667, 0.4758], ["Si", 0.0, 0.1667, 0.4758], ["C", 0.1667, 0.6667, 0.4623], ["C", 0.3333, 0.0, 0.4623], ["C", 0.1667, 0.1667, 0.4623], ["C", 0.3333, 0.5, 0.4623], ["C", 0.5, 0.8333, 0.4623], ["C", 0.5, 0.3333, 0.4623], ["C", 0.6667, 0.6667, 0.4623], ["C", 0.8333, 0.0, 0.4623], ["C", 0.6667, 0.1667, 0.4623], ["C", 0.8333, 0.5, 0.4623], ["C", 0.0, 0.8333, 0.4623], ["C", 0.0, 0.3333, 0.4623], ["Si", 0.1667, 0.6667, 0.4222], ["Si", 0.3333, 0.0, 0.4222], ["Si", 0.1667, 0.1667, 0.4222], ["Si", 0.3333, 0.5, 0.4222], ["Si", 0.5, 0.8333, 0.4222], ["Si", 0.5, 0.3333, 0.4222], ["Si", 0.6667, 0.6667, 0.4222], ["Si", 0.8333, 0.0, 0.4222], ["Si", 0.6667, 0.1667, 0.4222], ["Si", 0.8333, 0.5, 0.4222], ["Si", 0.0, 0.8333, 0.4222], ["Si", 0.0, 0.3333, 0.4222], ["C", 1.0, 0.5, 0.4089], ["C", 0.1667, 0.8333, 0.4089], ["C", 0.0, 0.0, 0.4089], ["C", 0.1667, 0.3333, 0.4089], ["C", 0.3333, 0.6667, 0.4089], ["C", 0.3333, 0.1667, 0.4089], ["C", 0.5, 0.5, 0.4089], ["C", 0.6667, 0.8333, 0.4089], ["C", 0.5, 1.0, 0.4089], ["C", 0.6667, 0.3333, 0.4089], ["C", 0.8333, 0.6667, 0.4089], ["C", 0.8333, 0.1667, 0.4089], ["Si", 1.0, 0.5, 0.3687], ["Si", 0.1667, 0.8333, 0.3687], ["Si", 0.0, 0.0, 0.3687], ["Si", 0.1667, 0.3333, 0.3687], ["Si", 0.3333, 0.6667, 0.3687], ["Si", 0.3333, 0.1667, 0.3687], ["Si", 0.5, 0.5, 0.3687], ["Si", 0.6667, 0.8333, 0.3687], ["Si", 0.5, 1.0, 0.3687], ["Si", 0.6667, 0.3333, 0.3687], ["Si", 0.8333, 0.6667, 0.3687], ["Si", 0.8333, 0.1667, 0.3687], ["C", 0.1667, 0.6667, 0.3552], ["C", 0.3333, 0.0, 0.3552], ["C", 0.1667, 0.1667, 0.3552], ["C", 0.3333, 0.5, 0.3552], ["C", 0.5, 0.8333, 0.3552], ["C", 0.5, 0.3333, 0.3552], ["C", 0.6667, 0.6667, 0.3552], ["C", 0.8333, 0.0, 0.3552], ["C", 0.6667, 0.1667, 0.3552], ["C", 0.8333, 0.5, 0.3552], ["C", 0.0, 0.8333, 0.3552], ["C", 0.0, 0.3333, 0.3552], ["H", 0.1667, 0.6667, 0.3325], ["H", 0.3333, 0.0, 0.3325], ["H", 0.1667, 0.1667, 0.3325], ["H", 0.3333, 0.5, 0.3325], ["H", 0.5, 0.8333, 0.3325], ["H", 0.5, 0.3333, 0.3325], ["H", 0.6667, 0.6667, 0.3325], ["H", 0.8333, 0.0, 0.3325], ["H", 0.6667, 0.1667, 0.3325], ["H", 0.8333, 0.5, 0.3325], ["H", 0.0, 0.8333, 0.3325], ["H", 0.0, 0.3333, 0.3325], ["Si", 0.9976, 0.5005, 0.0002], ["Si", 0.1637, 0.8309, 0.9995], ["Si", 0.0007, 0.999, 0.0002], ["Si", 0.1668, 0.3342, 0.0], ["Si", 0.331, 0.6668, 0.9996], ["Si", 0.3338, 0.1666, 0.9988], ["Si", 0.4991, 0.5037, 0.9991], ["Si", 0.6664, 0.8333, 0.9996], ["Si", 0.5007, 0.999, 0.9974], ["Si", 0.6684, 0.3306, 0.9978], ["Si", 0.8303, 0.6632, 0.9985], ["Si", 0.8398, 0.1674, 0.0003], ["C", 0.1656, 0.6666, 0.0135], ["C", 0.3343, 0.0001, 0.0119], ["C", 0.1679, 0.1668, 0.0129], ["C", 0.3327, 0.5008, 0.0131], ["C", 0.4994, 0.8338, 0.0124], ["C", 0.5011, 0.3342, 0.0114], ["C", 0.6661, 0.6669, 0.0129], ["C", 0.8341, 0.9987, 0.0134], ["C", 0.6679, 0.1647, 0.0119], ["C", 0.8299, 0.4978, 0.0128], ["C", 0.9975, 0.8309, 0.0129], ["C", 0.0017, 0.3349, 0.0137], ["Si", 0.1665, 0.6667, 0.0535], ["Si", 0.3339, 0.0001, 0.0528], ["Si", 0.1671, 0.1667, 0.0533], ["Si", 0.3333, 0.5003, 0.0534], ["Si", 0.4998, 0.8337, 0.0531], ["Si", 0.5005, 0.3336, 0.0527], ["Si", 0.6666, 0.6666, 0.0532], ["Si", 0.8333, 0.9995, 0.0535], ["Si", 0.6666, 0.1663, 0.0528], ["Si", 0.8322, 0.4995, 0.0531], ["Si", 0.9992, 0.8325, 0.0532], ["Si", 0.0004, 0.3338, 0.0537], ["C", 0.1667, 0.5, 0.0668], ["C", 0.3333, 0.8333, 0.0668], ["C", 0.1667, 1.0, 0.0668], ["C", 0.3333, 0.3333, 0.0668], ["C", 0.5, 0.6667, 0.0668], ["C", 0.5, 0.1667, 0.0668], ["C", 0.6667, 0.5, 0.0668], ["C", 0.8333, 0.8333, 0.0668], ["C", 0.6667, 1.0, 0.0668], ["C", 0.8333, 0.3333, 0.0668], ["C", 0.0, 0.6667, 0.0668], ["C", 0.0, 0.1667, 0.0668], ["Si", 0.1667, 0.5, 0.1071], ["Si", 0.3333, 0.8333, 0.1071], ["Si", 0.1667, 1.0, 0.1071], ["Si", 0.3333, 0.3333, 0.1071], ["Si", 0.5, 0.6667, 0.1071], ["Si", 0.5, 0.1667, 0.1071], ["Si", 0.6667, 0.5, 0.1071], ["Si", 0.8333, 0.8333, 0.1071], ["Si", 0.6667, 1.0, 0.1071], ["Si", 0.8333, 0.3333, 0.1071], ["Si", 0.0, 0.6667, 0.1071], ["Si", 0.0, 0.1667, 0.1071], ["C", 0.1667, 0.6667, 0.1205], ["C", 0.3333, 0.0, 0.1205], ["C", 0.1667, 0.1667, 0.1205], ["C", 0.3333, 0.5, 0.1205], ["C", 0.5, 0.8333, 0.1205], ["C", 0.5, 0.3333, 0.1205], ["C", 0.6667, 0.6667, 0.1205], ["C", 0.8333, 0.0, 0.1205], ["C", 0.6667, 0.1667, 0.1205], ["C", 0.8333, 0.5, 0.1205], ["C", 0.0, 0.8333, 0.1205], ["C", 0.0, 0.3333, 0.1205], ["Si", 0.1667, 0.6667, 0.1607], ["Si", 0.3333, 0.0, 0.1607], ["Si", 0.1667, 0.1667, 0.1607], ["Si", 0.3333, 0.5, 0.1607], ["Si", 0.5, 0.8333, 0.1607], ["Si", 0.5, 0.3333, 0.1607], ["Si", 0.6667, 0.6667, 0.1607], ["Si", 0.8333, 0.0, 0.1607], ["Si", 0.6667, 0.1667, 0.1607], ["Si", 0.8333, 0.5, 0.1607], ["Si", 0.0, 0.8333, 0.1607], ["Si", 0.0, 0.3333, 0.1607], ["C", 1.0, 0.5, 0.1739], ["C", 0.1667, 0.8333, 0.1739], ["C", 0.0, 0.0, 0.1739], ["C", 0.1667, 0.3333, 0.1739], ["C", 0.3333, 0.6667, 0.1739], ["C", 0.3333, 0.1667, 0.1739], ["C", 0.5, 0.5, 0.1739], ["C", 0.6667, 0.8333, 0.1739], ["C", 0.5, 1.0, 0.1739], ["C", 0.6667, 0.3333, 0.1739], ["C", 0.8333, 0.6667, 0.1739], ["C", 0.8333, 0.1667, 0.1739], ["Si", 1.0, 0.5, 0.2142], ["Si", 0.1667, 0.8333, 0.2142], ["Si", 0.0, 0.0, 0.2142], ["Si", 0.1667, 0.3333, 0.2142], ["Si", 0.3333, 0.6667, 0.2142], ["Si", 0.3333, 0.1667, 0.2142], ["Si", 0.5, 0.5, 0.2142], ["Si", 0.6667, 0.8333, 0.2142], ["Si", 0.5, 1.0, 0.2142], ["Si", 0.6667, 0.3333, 0.2142], ["Si", 0.8333, 0.6667, 0.2142], ["Si", 0.8333, 0.1667, 0.2142], ["C", 0.1667, 0.6667, 0.2276], ["C", 0.3333, 0.0, 0.2276], ["C", 0.1667, 0.1667, 0.2276], ["C", 0.3333, 0.5, 0.2276], ["C", 0.5, 0.8333, 0.2276], ["C", 0.5, 0.3333, 0.2276], ["C", 0.6667, 0.6667, 0.2276], ["C", 0.8333, 0.0, 0.2276], ["C", 0.6667, 0.1667, 0.2276], ["C", 0.8333, 0.5, 0.2276], ["C", 0.0, 0.8333, 0.2276], ["C", 0.0, 0.3333, 0.2276], ["H", 0.1667, 0.6667, 0.2504], ["H", 0.3333, 0.0, 0.2504], ["H", 0.1667, 0.1667, 0.2504], ["H", 0.3333, 0.5, 0.2504], ["H", 0.5, 0.8333, 0.2504], ["H", 0.5, 0.3333, 0.2504], ["H", 0.6667, 0.6667, 0.2504], ["H", 0.8333, 0.0, 0.2504], ["H", 0.6667, 0.1667, 0.2504], ["H", 0.8333, 0.5, 0.2504], ["H", 0.0, 0.8333, 0.2504], ["H", 0.0, 0.3333, 0.2504], ["Pr", 0.1062, 0.932, 0.8593], ["O", 0.7618, 0.453, 0.854], ["N", 0.9044, 0.3697, 0.903], ["Pr", 0.2991, 0.926, 0.9291], ["Pr", 0.1155, 0.4958, 0.6525], ["Pr", 0.5284, 0.7165, 0.6494], ["Pr", 0.4911, 0.5058, 0.7185], ["O", 0.151, 0.8258, 0.616], ["O", 0.6673, 0.8344, 0.9645], ["O", 0.8993, 0.6708, 0.7403], ["O", 0.0661, 0.8672, 0.8044], ["N", 0.535, 0.0041, 0.6885], ["O", 0.8608, 0.1695, 0.9656], ["O", 0.3107, 0.4315, 0.9103], ["O", 0.176, 0.7327, 0.6831], ["O", 0.0566, 0.8634, 0.9073], ["Pr", 0.7103, 0.1813, 0.6531], ["Pr", 0.5283, 0.7543, 0.786], ["O", 0.9929, 0.5005, 0.9659], ["O", 0.3276, 0.6663, 0.9646], ["O", 0.0296, 0.1208, 0.864], ["Pr", 0.8425, 0.8295, 0.9333], ["O", 0.3175, 0.2694, 0.7291], ["Pr", 0.5189, 0.3801, 0.786], ["O", 0.6716, 0.5931, 0.9049], ["Pr", 0.3092, 0.9358, 0.7882], ["Pr", 0.3055, 0.9382, 0.6494], ["O", 0.9221, 0.4022, 0.8], ["Pr", 0.4623, 0.1513, 0.7183], ["O", 0.8424, 0.1536, 0.6179], ["Pr", 0.9199, 0.609, 0.8158], ["O", 0.7689, 0.9572, 0.7969], ["O", 0.5027, 0.9986, 0.9618], ["O", 0.9057, 0.1414, 0.6797], ["Pr", 0.8988, 0.5872, 0.8969], ["Pr", 0.9307, 0.9981, 0.6441], ["O", 0.1288, 0.4895, 0.7348], ["O", 0.7043, 0.6129, 0.8], ["Pr", 0.6257, 0.5863, 0.8538], ["O", 0.6728, 0.3333, 0.6191], ["O", 0.152, 0.036, 0.6719], ["Pr", 0.5308, 0.3755, 0.9324], ["O", 0.6401, 0.3186, 0.7486], ["Pr", 0.9331, 0.3434, 0.8545], ["Pr", 0.5204, 0.1822, 0.8528], ["Pr", 0.2631, 0.3176, 0.8666], ["O", 0.6974, 0.9288, 0.9048], ["O", 0.8564, 0.7799, 0.8535], ["Pr", 0.1286, 0.4893, 0.9331], ["O", 0.0046, 0.0023, 0.965], ["O", 0.8512, 0.704, 0.6167], ["O", 0.3329, 0.1684, 0.9629], ["O", 0.5104, 0.006, 0.6192], ["Pr", 0.3175, 0.7435, 0.7215], ["O", 0.9818, 0.5021, 0.6176], ["O", 0.7619, 0.807, 0.6752], ["O", 0.5406, 0.7443, 0.8413], ["O", 0.4947, 0.5137, 0.964], ["Pr", 0.7249, 0.1518, 0.9317], ["O", 0.0556, 0.6569, 0.8577], ["Pr", 0.7659, 0.9558, 0.855], ["N", 0.3595, 0.1749, 0.8968], ["Pr", 0.4892, 0.6989, 0.9293], ["Pr", 0.8906, 0.8526, 0.7749], ["O", 0.3318, 0.1469, 0.618], ["O", 0.8679, 0.4184, 0.6778], ["Pr", 0.0424, 0.851, 0.7073], ["Pr", 0.3376, 0.3106, 0.6508], ["O", 0.3999, 0.5032, 0.7724], ["O", 0.7178, 0.1382, 0.8416], ["O", 0.1815, 0.4543, 0.8402], ["Pr", 0.1663, 0.1704, 0.9328], ["Pr", 0.7207, 0.156, 0.7848], ["O", 0.6945, 0.8573, 0.6167], ["O", 0.3467, 0.5194, 0.6823], ["O", 0.8593, 0.2054, 0.7402], ["O", 0.3039, 0.7277, 0.9056], ["O", 0.5103, 0.1663, 0.8023], ["Pr", 0.716, 0.9721, 0.7142], ["O", 0.5527, 0.3724, 0.6849], ["O", 0.9628, 0.9919, 0.7333], ["O", 0.8214, 0.6596, 0.9637], ["Pr", 0.1668, 0.4657, 0.7865], ["O", 0.1584, 0.8285, 0.965], ["N", 0.1621, 0.3283, 0.6236], ["Pr", 0.7527, 0.5318, 0.6496], ["O", 0.3273, 0.9458, 0.8432], ["O", 0.3246, 0.6735, 0.6201], ["Pr", 0.3035, 0.7143, 0.8524], ["O", 0.5449, 0.7396, 0.7314], ["O", 0.5247, 0.9594, 0.7614], ["Pr", 0.8801, 0.4414, 0.7276], ["O", 0.1667, 0.333, 0.9649], ["N", 0.521, 0.5173, 0.6236], ["O", 0.4488, 0.3542, 0.8351], ["O", 0.6665, 0.3176, 0.9625], ["Pr", 0.0802, 0.2352, 0.7186], ["N", 0.2861, 0.707, 0.7965], ["O", 0.2527, 0.9209, 0.7351]]}, "structure_after_r2scan": {"lattice_angstrom": [[9.228, 5.328, 0.0], [-9.228, 5.328, 0.0], [0.0, 0.0, 47.016]], "sites_fractional": [["Si", 0.9933, 0.5002, 0.5833], ["Si", 0.1653, 0.8309, 0.5823], ["Si", 0.0031, 0.0013, 0.5732], ["Si", 0.1631, 0.3369, 0.5876], ["Si", 0.3304, 0.667, 0.585], ["Si", 0.3344, 0.1623, 0.5839], ["Si", 0.5022, 0.5019, 0.5867], ["Si", 0.6677, 0.8337, 0.5828], ["Si", 0.5022, 0.0014, 0.5848], ["Si", 0.6663, 0.3328, 0.5844], ["Si", 0.8339, 0.6736, 0.5828], ["Si", 0.8366, 0.1671, 0.5838], ["C", 0.1648, 0.6645, 0.5699], ["C", 0.3344, 0.9983, 0.5698], ["C", 0.1693, 0.1709, 0.5709], ["C", 0.3331, 0.5004, 0.5722], ["C", 0.4996, 0.8336, 0.5709], ["C", 0.4991, 0.3329, 0.5713], ["C", 0.6651, 0.6672, 0.5698], ["C", 0.8341, 0.0002, 0.5689], ["C", 0.6686, 0.167, 0.5706], ["C", 0.8295, 0.5025, 0.5699], ["C", 0.0017, 0.834, 0.5679], ["C", 0.9993, 0.3345, 0.5705], ["Si", 0.1669, 0.6658, 0.5298], ["Si", 0.3346, 0.9997, 0.5297], ["Si", 0.1682, 0.1689, 0.529], ["Si", 0.3331, 0.5002, 0.531], ["Si", 0.499, 0.8325, 0.5302], ["Si", 0.5003, 0.3336, 0.5305], ["Si", 0.6649, 0.6653, 0.5298], ["Si", 0.8325, 0.9998, 0.5282], ["Si", 0.667, 0.1672, 0.5301], ["Si", 0.8317, 0.4998, 0.5298], ["Si", 0.0001, 0.8323, 0.5279], ["Si", 0.0003, 0.3343, 0.5302], ["C", 0.1667, 0.5, 0.516], ["C", 0.3333, 0.8333, 0.516], ["C", 0.1667, 1.0, 0.516], ["C", 0.3333, 0.3333, 0.516], ["C", 0.5, 0.6667, 0.516], ["C", 0.5, 0.1667, 0.516], ["C", 0.6667, 0.5, 0.516], ["C", 0.8333, 0.8333, 0.516], ["C", 0.6667, 1.0, 0.516], ["C", 0.8333, 0.3333, 0.516], ["C", 0.0, 0.6667, 0.516], ["C", 0.0, 0.1667, 0.516], ["Si", 0.1667, 0.5, 0.4758], ["Si", 0.3333, 0.8333, 0.4758], ["Si", 0.1667, 1.0, 0.4758], ["Si", 0.3333, 0.3333, 0.4758], ["Si", 0.5, 0.6667, 0.4758], ["Si", 0.5, 0.1667, 0.4758], ["Si", 0.6667, 0.5, 0.4758], ["Si", 0.8333, 0.8333, 0.4758], ["Si", 0.6667, 1.0, 0.4758], ["Si", 0.8333, 0.3333, 0.4758], ["Si", 0.0, 0.6667, 0.4758], ["Si", 0.0, 0.1667, 0.4758], ["C", 0.1667, 0.6667, 0.4623], ["C", 0.3333, 0.0, 0.4623], ["C", 0.1667, 0.1667, 0.4623], ["C", 0.3333, 0.5, 0.4623], ["C", 0.5, 0.8333, 0.4623], ["C", 0.5, 0.3333, 0.4623], ["C", 0.6667, 0.6667, 0.4623], ["C", 0.8333, 0.0, 0.4623], ["C", 0.6667, 0.1667, 0.4623], ["C", 0.8333, 0.5, 0.4623], ["C", 0.0, 0.8333, 0.4623], ["C", 0.0, 0.3333, 0.4623], ["Si", 0.1667, 0.6667, 0.4222], ["Si", 0.3333, 0.0, 0.4222], ["Si", 0.1667, 0.1667, 0.4222], ["Si", 0.3333, 0.5, 0.4222], ["Si", 0.5, 0.8333, 0.4222], ["Si", 0.5, 0.3333, 0.4222], ["Si", 0.6667, 0.6667, 0.4222], ["Si", 0.8333, 0.0, 0.4222], ["Si", 0.6667, 0.1667, 0.4222], ["Si", 0.8333, 0.5, 0.4222], ["Si", 0.0, 0.8333, 0.4222], ["Si", 0.0, 0.3333, 0.4222], ["C", 1.0, 0.5, 0.4089], ["C", 0.1667, 0.8333, 0.4089], ["C", 0.0, 0.0, 0.4089], ["C", 0.1667, 0.3333, 0.4089], ["C", 0.3333, 0.6667, 0.4089], ["C", 0.3333, 0.1667, 0.4089], ["C", 0.5, 0.5, 0.4089], ["C", 0.6667, 0.8333, 0.4089], ["C", 0.5, 1.0, 0.4089], ["C", 0.6667, 0.3333, 0.4089], ["C", 0.8333, 0.6667, 0.4089], ["C", 0.8333, 0.1667, 0.4089], ["Si", 1.0, 0.5, 0.3687], ["Si", 0.1667, 0.8333, 0.3687], ["Si", 0.0, 0.0, 0.3687], ["Si", 0.1667, 0.3333, 0.3687], ["Si", 0.3333, 0.6667, 0.3687], ["Si", 0.3333, 0.1667, 0.3687], ["Si", 0.5, 0.5, 0.3687], ["Si", 0.6667, 0.8333, 0.3687], ["Si", 0.5, 1.0, 0.3687], ["Si", 0.6667, 0.3333, 0.3687], ["Si", 0.8333, 0.6667, 0.3687], ["Si", 0.8333, 0.1667, 0.3687], ["C", 0.1667, 0.6667, 0.3552], ["C", 0.3333, 0.0, 0.3552], ["C", 0.1667, 0.1667, 0.3552], ["C", 0.3333, 0.5, 0.3552], ["C", 0.5, 0.8333, 0.3552], ["C", 0.5, 0.3333, 0.3552], ["C", 0.6667, 0.6667, 0.3552], ["C", 0.8333, 0.0, 0.3552], ["C", 0.6667, 0.1667, 0.3552], ["C", 0.8333, 0.5, 0.3552], ["C", 0.0, 0.8333, 0.3552], ["C", 0.0, 0.3333, 0.3552], ["H", 0.1667, 0.6667, 0.3325], ["H", 0.3333, 0.0, 0.3325], ["H", 0.1667, 0.1667, 0.3325], ["H", 0.3333, 0.5, 0.3325], ["H", 0.5, 0.8333, 0.3325], ["H", 0.5, 0.3333, 0.3325], ["H", 0.6667, 0.6667, 0.3325], ["H", 0.8333, 0.0, 0.3325], ["H", 0.6667, 0.1667, 0.3325], ["H", 0.8333, 0.5, 0.3325], ["H", 0.0, 0.8333, 0.3325], ["H", 0.0, 0.3333, 0.3325], ["Si", 0.9978, 0.5004, 0.0003], ["Si", 0.1635, 0.831, 0.9997], ["Si", 0.9999, 0.9983, 0.0005], ["Si", 0.1659, 0.3341, 0.0002], ["Si", 0.3304, 0.6661, 0.9995], ["Si", 0.3341, 0.1664, 0.9993], ["Si", 0.4986, 0.5032, 0.9993], ["Si", 0.6661, 0.8322, 0.9997], ["Si", 0.5002, 0.9984, 0.9975], ["Si", 0.6691, 0.3301, 0.9982], ["Si", 0.8299, 0.662, 0.9989], ["Si", 0.8395, 0.1667, 0.0005], ["C", 0.1658, 0.6667, 0.0134], ["C", 0.3343, 0.9999, 0.012], ["C", 0.1675, 0.1665, 0.0128], ["C", 0.3323, 0.5003, 0.0131], ["C", 0.4991, 0.833, 0.0122], ["C", 0.5016, 0.3343, 0.0115], ["C", 0.6658, 0.6661, 0.013], ["C", 0.8335, 0.998, 0.0134], ["C", 0.6677, 0.1639, 0.0119], ["C", 0.8302, 0.4973, 0.013], ["C", 0.9972, 0.8305, 0.013], ["C", 0.0012, 0.3345, 0.0138], ["Si", 0.1666, 0.6667, 0.0534], ["Si", 0.3338, 0.9999, 0.0529], ["Si", 0.1669, 0.1666, 0.0533], ["Si", 0.3331, 0.5002, 0.0533], ["Si", 0.4997, 0.8335, 0.053], ["Si", 0.5006, 0.3338, 0.0528], ["Si", 0.6665, 0.6665, 0.0532], ["Si", 0.8331, 0.9992, 0.0535], ["Si", 0.6666, 0.166, 0.0529], ["Si", 0.8323, 0.4993, 0.0532], ["Si", 0.999, 0.8324, 0.0532], ["Si", 0.0003, 0.3337, 0.0536], ["C", 0.1667, 0.5, 0.0668], ["C", 0.3333, 0.8333, 0.0668], ["C", 0.1667, 1.0, 0.0668], ["C", 0.3333, 0.3333, 0.0668], ["C", 0.5, 0.6667, 0.0668], ["C", 0.5, 0.1667, 0.0668], ["C", 0.6667, 0.5, 0.0668], ["C", 0.8333, 0.8333, 0.0668], ["C", 0.6667, 1.0, 0.0668], ["C", 0.8333, 0.3333, 0.0668], ["C", 0.0, 0.6667, 0.0668], ["C", 0.0, 0.1667, 0.0668], ["Si", 0.1667, 0.5, 0.1071], ["Si", 0.3333, 0.8333, 0.1071], ["Si", 0.1667, 1.0, 0.1071], ["Si", 0.3333, 0.3333, 0.1071], ["Si", 0.5, 0.6667, 0.1071], ["Si", 0.5, 0.1667, 0.1071], ["Si", 0.6667, 0.5, 0.1071], ["Si", 0.8333, 0.8333, 0.1071], ["Si", 0.6667, 1.0, 0.1071], ["Si", 0.8333, 0.3333, 0.1071], ["Si", 0.0, 0.6667, 0.1071], ["Si", 0.0, 0.1667, 0.1071], ["C", 0.1667, 0.6667, 0.1205], ["C", 0.3333, 0.0, 0.1205], ["C", 0.1667, 0.1667, 0.1205], ["C", 0.3333, 0.5, 0.1205], ["C", 0.5, 0.8333, 0.1205], ["C", 0.5, 0.3333, 0.1205], ["C", 0.6667, 0.6667, 0.1205], ["C", 0.8333, 0.0, 0.1205], ["C", 0.6667, 0.1667, 0.1205], ["C", 0.8333, 0.5, 0.1205], ["C", 0.0, 0.8333, 0.1205], ["C", 0.0, 0.3333, 0.1205], ["Si", 0.1667, 0.6667, 0.1607], ["Si", 0.3333, 0.0, 0.1607], ["Si", 0.1667, 0.1667, 0.1607], ["Si", 0.3333, 0.5, 0.1607], ["Si", 0.5, 0.8333, 0.1607], ["Si", 0.5, 0.3333, 0.1607], ["Si", 0.6667, 0.6667, 0.1607], ["Si", 0.8333, 0.0, 0.1607], ["Si", 0.6667, 0.1667, 0.1607], ["Si", 0.8333, 0.5, 0.1607], ["Si", 0.0, 0.8333, 0.1607], ["Si", 0.0, 0.3333, 0.1607], ["C", 1.0, 0.5, 0.1739], ["C", 0.1667, 0.8333, 0.1739], ["C", 0.0, 0.0, 0.1739], ["C", 0.1667, 0.3333, 0.1739], ["C", 0.3333, 0.6667, 0.1739], ["C", 0.3333, 0.1667, 0.1739], ["C", 0.5, 0.5, 0.1739], ["C", 0.6667, 0.8333, 0.1739], ["C", 0.5, 1.0, 0.1739], ["C", 0.6667, 0.3333, 0.1739], ["C", 0.8333, 0.6667, 0.1739], ["C", 0.8333, 0.1667, 0.1739], ["Si", 1.0, 0.5, 0.2142], ["Si", 0.1667, 0.8333, 0.2142], ["Si", 0.0, 0.0, 0.2142], ["Si", 0.1667, 0.3333, 0.2142], ["Si", 0.3333, 0.6667, 0.2142], ["Si", 0.3333, 0.1667, 0.2142], ["Si", 0.5, 0.5, 0.2142], ["Si", 0.6667, 0.8333, 0.2142], ["Si", 0.5, 1.0, 0.2142], ["Si", 0.6667, 0.3333, 0.2142], ["Si", 0.8333, 0.6667, 0.2142], ["Si", 0.8333, 0.1667, 0.2142], ["C", 0.1667, 0.6667, 0.2276], ["C", 0.3333, 0.0, 0.2276], ["C", 0.1667, 0.1667, 0.2276], ["C", 0.3333, 0.5, 0.2276], ["C", 0.5, 0.8333, 0.2276], ["C", 0.5, 0.3333, 0.2276], ["C", 0.6667, 0.6667, 0.2276], ["C", 0.8333, 0.0, 0.2276], ["C", 0.6667, 0.1667, 0.2276], ["C", 0.8333, 0.5, 0.2276], ["C", 0.0, 0.8333, 0.2276], ["C", 0.0, 0.3333, 0.2276], ["H", 0.1667, 0.6667, 0.2504], ["H", 0.3333, 0.0, 0.2504], ["H", 0.1667, 0.1667, 0.2504], ["H", 0.3333, 0.5, 0.2504], ["H", 0.5, 0.8333, 0.2504], ["H", 0.5, 0.3333, 0.2504], ["H", 0.6667, 0.6667, 0.2504], ["H", 0.8333, 0.0, 0.2504], ["H", 0.6667, 0.1667, 0.2504], ["H", 0.8333, 0.5, 0.2504], ["H", 0.0, 0.8333, 0.2504], ["H", 0.0, 0.3333, 0.2504], ["Pr", 0.1065, 0.9219, 0.8602], ["O", 0.7562, 0.4454, 0.8537], ["N", 0.9027, 0.3674, 0.9036], ["Pr", 0.3, 0.919, 0.9292], ["Pr", 0.1158, 0.5081, 0.6519], ["Pr", 0.519, 0.6955, 0.6488], ["Pr", 0.4523, 0.4924, 0.7187], ["O", 0.1467, 0.8224, 0.6162], ["O", 0.6676, 0.8313, 0.9645], ["O", 0.9028, 0.6703, 0.7433], ["O", 0.0684, 0.8675, 0.8054], ["N", 0.5161, 0.0145, 0.6896], ["O", 0.8609, 0.1676, 0.9659], ["O", 0.3052, 0.4208, 0.9106], ["O", 0.1608, 0.7371, 0.6829], ["O", 0.0534, 0.8459, 0.9074], ["Pr", 0.7057, 0.174, 0.6523], ["Pr", 0.5241, 0.7479, 0.7855], ["O", 0.9926, 0.5003, 0.9662], ["O", 0.3261, 0.6648, 0.9644], ["O", 0.033, 0.1043, 0.8654], ["Pr", 0.8461, 0.8282, 0.9346], ["O", 0.2744, 0.2585, 0.727], ["Pr", 0.5245, 0.384, 0.7873], ["O", 0.6661, 0.589, 0.9052], ["Pr", 0.3111, 0.9345, 0.7891], ["Pr", 0.301, 0.9434, 0.6496], ["O", 0.9175, 0.4002, 0.8009], ["Pr", 0.4327, 0.1556, 0.7169], ["O", 0.8409, 0.1444, 0.618], ["Pr", 0.919, 0.6101, 0.8161], ["O", 0.7647, 0.95, 0.7979], ["O", 0.5017, 0.9987, 0.9616], ["O", 0.8607, 0.0967, 0.6795], ["Pr", 0.8929, 0.5831, 0.8966], ["Pr", 0.914, 0.9748, 0.6435], ["O", 0.1143, 0.4896, 0.7359], ["O", 0.7051, 0.6145, 0.8006], ["Pr", 0.6231, 0.5794, 0.8545], ["O", 0.6688, 0.3287, 0.6195], ["O", 0.1471, 0.0375, 0.6721], ["Pr", 0.5318, 0.3716, 0.9336], ["O", 0.6135, 0.3259, 0.7465], ["Pr", 0.9305, 0.3476, 0.8547], ["Pr", 0.5206, 0.1792, 0.8532], ["Pr", 0.2581, 0.3094, 0.8668], ["O", 0.7021, 0.9227, 0.9056], ["O", 0.8553, 0.7698, 0.8544], ["Pr", 0.129, 0.4879, 0.9337], ["O", 0.0039, 0.0012, 0.9651], ["O", 0.8495, 0.7074, 0.6166], ["O", 0.3357, 0.1702, 0.9634], ["O", 0.5054, 0.006, 0.6198], ["Pr", 0.291, 0.7419, 0.7224], ["O", 0.974, 0.4995, 0.6175], ["O", 0.7916, 0.767, 0.6734], ["O", 0.5387, 0.7381, 0.843], ["O", 0.4929, 0.512, 0.9641], ["Pr", 0.7211, 0.1475, 0.9326], ["O", 0.0528, 0.6461, 0.8575], ["Pr", 0.7678, 0.9485, 0.8562], ["N", 0.3672, 0.1657, 0.8972], ["Pr", 0.4914, 0.6927, 0.9301], ["Pr", 0.8932, 0.8502, 0.7748], ["O", 0.3245, 0.145, 0.6185], ["O", 0.86, 0.4104, 0.6788], ["Pr", 0.0161, 0.8416, 0.7053], ["Pr", 0.3227, 0.3057, 0.6505], ["O", 0.3953, 0.4942, 0.7728], ["O", 0.7214, 0.1337, 0.8431], ["O", 0.1785, 0.4453, 0.8405], ["Pr", 0.17, 0.1709, 0.9344], ["Pr", 0.7209, 0.1482, 0.7882], ["O", 0.6858, 0.8513, 0.6175], ["O", 0.3233, 0.5132, 0.6806], ["O", 0.8405, 0.2041, 0.7422], ["O", 0.3075, 0.7226, 0.9052], ["O", 0.5127, 0.1645, 0.8026], ["Pr", 0.6777, 0.9761, 0.7183], ["O", 0.5306, 0.3774, 0.6853], ["O", 0.9387, 0.9816, 0.7332], ["O", 0.8186, 0.6546, 0.964], ["Pr", 0.1616, 0.4646, 0.7859], ["O", 0.1579, 0.8309, 0.9652], ["N", 0.1562, 0.3338, 0.624], ["Pr", 0.7451, 0.5297, 0.6497], ["O", 0.3289, 0.9395, 0.8437], ["O", 0.3264, 0.6734, 0.6207], ["Pr", 0.3017, 0.7066, 0.8523], ["O", 0.5153, 0.7326, 0.7307], ["O", 0.528, 0.9563, 0.763], ["Pr", 0.86, 0.4371, 0.7281], ["O", 0.1658, 0.3341, 0.965], ["N", 0.5161, 0.5107, 0.6237], ["O", 0.4447, 0.3467, 0.8364], ["O", 0.6665, 0.3147, 0.9627], ["Pr", 0.0434, 0.2168, 0.7162], ["N", 0.285, 0.7035, 0.7965], ["O", 0.2403, 0.9243, 0.7377]]}, "definitions": "The barrier for holes is the channel's valence edge less the insulator's, and that for electrons is the insulator's conduction edge less the channel's. By our own rule, the glass's valence edge passes over one filled level for every 20 anions, which in oxides usually puts it 0.2 to 0.7 eV under the highest, and with nitrogen can put it further. Its conduction edge passes over up to as many empty levels that are spread over fewer than ten atoms.", "run_times": ["r²SCAN and HSE06 on the channel's crystal in our DFT code (8 atoms): 8 s on 16 vCPUs (Intel Xeon).", "melt, quench and vibrations of the glass with PET-MAD, 6 runs (92 atoms): 1,546 to 1,641 s each on 4 vCPUs (AMD EPYC).", "r²SCAN relaxation of the glass in our DFT code, 6 runs (92 atoms): 495 to 976 s each on 16 vCPUs (Intel Xeon).", "levels of the glass in our DFT code, once with HSE06 and twice with dielectric-dependent PBE0, 6 runs (92 atoms): 332 to 508 s each on 16 vCPUs (AMD EPYC, Intel Xeon).", "melt and quench of the insulator on the channel with PET-MAD, 10 runs (267 atoms): 867 to 1,894 s each on 16 vCPUs (AMD EPYC, Intel Xeon).", "r²SCAN relaxation of the stack in our DFT code, 10 runs (363 atoms): 298 to 658 s each on 16 vCPUs (AMD EPYC, Intel Xeon)."]}